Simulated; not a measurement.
{"formula": "CdAlAsSe", "space_group": "R3m", "property": "point defect", "of": {"defect": "Si on Al's site"}, "method": {"name": "r²SCAN+rVV10 supercell at one k-point, searched from several starting structures in PBEsol, corrected for its size, and set against HSE06's band edges", "program": "VASP 6.6.1, with our DFT code for the band edges and the permittivity, and pydefect 0.10.1 for the correction", "known_error": "Twenty donors' levels were 0.15 eV from measured ones on average, but the seven deeper than 0.1 eV were 0.4 off and the worst 1.4; formation energies were 0.5 eV off for Schottky and Frenkel pairs, nearly all in halides, and a like calculation of neutral oxygen vacancies was 0.8 eV off."}, "notes": ["Charges from +1 to −1 were calculated, in a supercell of 48 atoms whose images lie 11.0 Å apart. There, at one mean-value k-point, away from Γ, VASP relaxed ten defect structures with PBEsol, and then, with r²SCAN+rVV10, the best at each charge that the defect held. A relaxation stops, often at its first step in the second functional, once it is predicted to gain under 4 meV more in the first or 8 meV in the second, and that gain is counted. One that runs out of steps may have up to 50 meV left. The size correction (after Kumagai and Oba) uses a static permittivity of 10.0 to 10.5 by axis.", "Only the nearest neighbours are listed, so longer bonds may be left out.", "The remaining notes are on the crystal's structure and ground state.", "The gap in r²SCAN+rVV10 is typically 20 to 30% too narrow, by our tests."], "values": {"host_band_gap_eV": 2.01, "stable_charges": [1, 0], "transition_levels": [{"charges": "+1/0", "above_valence_band_eV": 1.99, "below_conduction_band_eV": 0.02, "kind": "shallow donor"}], "formation_energy_with_fermi_level_at_valence_band_top_eV": {"+1": -0.59, "0": 1.4, "-1": 3.61}, "formation_energy_with_fermi_level_in_mid_gap_eV": 0.41, "growth_for_these_energies": {"favours_the_defect": "most", "chemical_potentials_from_elements_at_0_K_eV": {"Si": 0.0, "Al": -0.99}, "in_equilibrium_with": ["the phases into which the crystal would decompose, in its place", "solid CdSe from the Materials Project", "solid SiAs (structure by analogy)"]}}, "structure": {"cell": {"a": 4.104, "c": 20.663}, "sites": [["Cd", "3a", 0, 0, 0], ["Al", "3a", 0, 0, 0.4935], ["As", "3a", 0, 0, 0.1254], ["Se", "3a", 0, 0, 0.6105]], "relaxed_in": "r²SCAN+rVV10", "starting_structure": "a calculated one, made by putting other elements into a structure from the Materials Project or the Crystallography Open Database and relaxing it with the learned potential PET-OMat"}, "ground_state": {"method": "r²SCAN+rVV10", "program": "our DFT code", "energy_above_hull_meV_per_atom": 11, "magnetic_order": "none"}, "notes_on_the_results": {"notes": ["Aligned by the mean electrostatic potential, HSE06's valence-band top lies 0.24 eV below r²SCAN+rVV10's, and its conduction-band bottom 0.14 eV above r²SCAN+rVV10's, whose gap is 1.62 eV with the supercell's settings. Unless it is said below, a deep level stays put while those edges move, so its depth changes by that edge's shift.", "The level (+1/0) is shallow: no deeper state of its electron was found by a search that began in PBEsol, and a hydrogen-like model with a calculated band mass of 0.13 free-electron masses binds it by roughly 0.017 eV. No negative state was found to be stable in the gap (though the crossing (+1/−1) lies only 0.10 eV inside the conduction band).", "At a charge of +1, it has 1 Se at 2.33 Å and 3 As at 2.41 Å, where Al had 1 Se at 2.42 Å and 3 As at 2.48 Å.", "At a charge of −1 it or the atoms near it can rearrange, but the best such structure that was found misses being stable by 0.21 eV where it comes nearest: it has 3 As at 2.48 Å, where Al had 1 Se at 2.42 Å and 3 As at 2.48 Å (of which 1 Se is now 3.56 Å away), and lies 1.4 Å off the site.", "These energies put the crystal 11 meV per atom above its competing phases of other formulas, which is within the functional's error, so it is taken as level with them, which narrows the chemical potentials' range or fixes them.", "With the Fermi level less than 0.59 eV above the valence-band top its energy is below zero, so it would form until it had pushed the Fermi level back."]}, "run_times": {"this_property": ["Our DFT code, r²SCAN single point, 2 runs (4 atoms): 6 s (108 k-points) and 7 s (400 k-points) on 4 vCPUs (Intel Xeon 6975P-C).", "Our DFT code, r²SCAN single point with band energies, 3 runs (4 atoms): from 4 s (108 k-points, bands at 3 k-points) to 10 s (108 k-points, bands at 68 k-points) on 4 vCPUs, summing to 21 s.", "Our DFT code, HSE06 single point (4 atoms, 108 k-points): 13 s on 16 vCPUs (AMD EPYC).", "Our DFT code, r²SCAN DFPT Γ-point phonons, permittivity and Born charges with their ground state (4 atoms, 196 k-points, 9×9×9 k-mesh for the density and further k-points of its own for the field's response): 78 s on 4 vCPUs (AMD EPYC).", "pydefect, finite-size charge corrections, 10 runs: 2 to 3 s each on 4 vCPUs (AMD EPYC), summing to 23 s.", "Its runs, timed or not, include those on the perfect crystal, and any on an element, but not those behind its hull of competing phases."]}}